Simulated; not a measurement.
{"formula": "Ba4Nb2TeO12", "space_group": "R3m", "property": "point defect", "of": {"defect": "F on O's site", "site": ["O", "9b", 0.1695, 0.8305, 0.5023]}, "method": {"name": "HSE06 supercell at one k-point, with the atoms held where r²SCAN left them after a search in PBEsol, and corrected for its size", "program": "VASP 6.6.1, with our DFT code for the band gap and the permittivities, and pydefect 0.10.1 for the correction"}, "notes": ["Only the nearest neighbours are listed, so longer bonds may be left out.", "In such a compound of Nb, HSE06's gap may be too wide as well as too narrow, and the levels' depths err with it.", "The remaining notes are on the crystal's structure and ground state.", "In a wide-gap oxide of Ti, V, Nb, Ta, Mo or W, the gap in r²SCAN is typically 0 to 15% below the measured edge of absorption, by our tests."], "caution": "Some of these results are doubtful; see the notes after them.", "structure": {"cell": {"a": 5.793, "c": 28.393}, "sites": [["Ba", "3a", 0, 0, 0], ["Ba", "3a", 0, 0, 0.1478], ["Ba", "3a", 0, 0, 0.4228], ["Ba", "3a", 0, 0, 0.576], ["Nb", "3a", 0, 0, 0.2854], ["Nb", "3a", 0, 0, 0.8642], ["Te", "3a", 0, 0, 0.7063], ["O", "9b", 0.161, 0.839, 0.7402], ["O", "9b", 0.1695, 0.8305, 0.5023], ["O", "9b", 0.1711, 0.8289, 0.9172], ["O", "9b", 0.1721, 0.8279, 0.3299]], "relaxed_in": "r²SCAN", "starting_structure": "a guess, made by putting other elements into another crystal's structure, and relaxing or resizing it with learned potentials"}, "values": {"host_band_gap_eV": 4.43, "stable_charges": null, "transition_levels": [{"charges": "+1/-1", "above_valence_band_eV": null, "below_conduction_band_eV": null}]}, "ground_state": {"method": "r²SCAN", "program": "our DFT code", "energy_above_hull_meV_per_atom": 1, "magnetic_order": "none"}, "notes_on_the_results": {"notes": ["Charges from +1 to −1 were calculated, in a supercell of 57 atoms whose images lie 10.0 Å apart. There, at one mean-value k-point, away from Γ, VASP relaxed twelve defect structures with PBEsol, and then, with r²SCAN, the best at each charge that the defect held. A relaxation stops, often at its first step in the second functional, once it is predicted to gain under 4 meV more in the first or 8 meV in the second, and that gain is counted. One that runs out of steps may have up to 50 meV left. The size correction (after Kumagai and Oba) uses a static permittivity of 17 to 35 by axis. Of three sites it is on the one that is lowest at a charge of +1, by 0.46 and 0.62 eV in PBEsol. Its other charges were started only there, and on another site its levels may differ. Of the four sites that O has, only three were calculated.", "VASP then ran HSE06 on three of the defect's structures and on the perfect cell, with the atoms held. Those are the states that were stable in r²SCAN or might become so, and the hybrid hasn't tested any other charge. The valence-band top is the perfect cell's highest level, moved by r²SCAN's step from its k-point to the true top, and the gap of 4.4 eV is HSE06's by our DFT code. These values leave out spin–orbit coupling, which narrows the ground state's gap by 0.02 eV.", "The study in r²SCAN has these doubts. At a charge of −1, but for the move of the conduction-band bottom to HSE06's, electrons are bound hardly more deeply than in the perfect crystal, if at all, and may lie on the host. So that charge isn't counted. Whether a charge more negative than +1 is stable isn't known, since that turns on an energy that this method can't give. The hybrid ran only on its structures, so a level beside a charge of −1 isn't settled here either.", "As the Fermi level rises through the gap, the defect's charge seems to go from +1 to −1. (+1/−1) isn't settled, and came out 2.56 eV above the valence-band top and 1.87 eV below the conduction-band bottom. It takes more than one electron at once (negative U), and there the charge 0 lies 0.65 eV higher.", "Counting from the valence-band top, the study from r²SCAN's energies, in the same gap, has (+1/−1) at 2.73 eV. Not all of that study's levels are settled.", "At a charge of +1, it has 1 Nb at 2.08 Å and 4 Ba at 2.70 to 3.01 Å, where O had 1 Nb at 1.83 Å and 4 Ba at 2.70 to 2.96 Å. At a charge of −1, it has 1 Nb at 2.08 Å and 4 Ba at 2.74 to 3.00 Å, where O had 1 Nb at 1.83 Å and 4 Ba at 2.70 to 2.96 Å."], "on_the_method": {"known_error": "Twenty donors' levels were 0.13 eV from measured ones on average, but the eight deeper than 0.1 eV were 0.3 off and the worst 1.2."}}, "run_times": {"this_property": ["Our DFT code, r²SCAN single point (19 atoms, 32 k-points): 12 s on 4 vCPUs (AMD EPYC).", "Our DFT code, HSE06 single point with band energies (19 atoms, 25 k-points, bands at 3 k-points): 44 s on 16 vCPUs (AMD EPYC).", "Our DFT code, r²SCAN single point with band energies (19 atoms, 64 k-points, bands at 4 k-points): 14 s on 4 vCPUs (AMD EPYC).", "Our DFT code, r²SCAN DFPT Γ-point phonons, permittivity and Born charges with their ground state (19 atoms, 32 k-points, further k-points of its own for the field's response): 43 s on 16 vCPUs (AMD EPYC).", "pydefect, finite-size charge corrections, 13 runs: 2 to 3 s each on 4 vCPUs, summing to 27 s.", "Its runs, timed or not, include those on the perfect crystal, and the semilocal search for the defect's structures."]}}